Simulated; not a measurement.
{"formula": "Sr2Cu2ZnO2Se2", "space_group": "I4/mmm", "property": "infrared spectrum", "method": {"name": "r²SCAN, from the harmonic vibrations at Γ and the Born charges", "program": "dft", "known_error": "In our tests of r²SCAN on 200 measured infrared and Raman lines of 41 crystals, half of the frequencies were within 1.6% and nine in ten within 7%, soft ones worst, but no intensity was compared with a measurement."}, "notes": ["By symmetry, the optical modes are 2A1g + B1g + 3Eg, seen in Raman spectra alone; 4A2u + 5Eu, seen in infrared spectra alone; and B2u, seen in neither.", "Only a few kinds of bond are examined in naming a mode's motion, so it may also stretch others.", "The lines are at their harmonic, transverse frequencies. Stability away from Γ wasn't calculated. Intensities are areas, averaged over directions and for a mole of the formula as it's written. A relative one has the largest as 100, and is null where symmetry forbids the line. Brackets give the direction of the field that is absorbed. Only the main shares of the kinetic energy are given.", "The remaining notes are on the crystal's structure and ground state.", "r²SCAN binds monovalent Cu in oxides too weakly against divalent Cu and the metal, by about 0.1 eV for each Cu atom in our test against measurement. So it makes Cu₂O unstable against CuO and Cu, though the real one is stable.", "r²SCAN puts Cu's and Ag's filled d levels too high, so such a compound's gap is typically 0.6 to 1.1 eV too narrow, and can close."], "values": {"infrared_active_lines": 9, "strongest_line_cm-1": 285, "its_intensity_km_per_mol": 1496, "total_intensity_km_per_mol": 3891, "highest_polar_longitudinal_frequency_cm-1": 517, "lines": [{"frequency_cm-1": 38, "symmetry": "Eg", "relative_intensity": null, "raman_active": true, "kinetic_energy": "Cu 66%, Se 30%"}, {"frequency_cm-1": 70, "symmetry": "Eu (⊥ c)", "relative_intensity": 0, "raman_active": false, "kinetic_energy": "Cu 57%, Sr 22%"}, {"frequency_cm-1": 75, "symmetry": "A2u (∥ c)", "relative_intensity": 10, "raman_active": false, "kinetic_energy": "Zn 54%, Se 25%"}, {"frequency_cm-1": 99, "symmetry": "B1g", "relative_intensity": null, "raman_active": true, "kinetic_energy": "Cu 100%"}, {"frequency_cm-1": 107, "symmetry": "Eg", "relative_intensity": null, "raman_active": true, "kinetic_energy": "Sr 87%"}, {"frequency_cm-1": 125, "symmetry": "A2u (∥ c)", "relative_intensity": 1, "raman_active": false, "kinetic_energy": "Sr 55%, Zn 31%"}, {"frequency_cm-1": 127, "symmetry": "Eu (⊥ c)", "relative_intensity": 22, "raman_active": false, "kinetic_energy": "Se 68%, Cu 20%"}, {"frequency_cm-1": 136, "symmetry": "A2u (∥ c)", "relative_intensity": 15, "raman_active": false, "kinetic_energy": "Cu 53%, Se 40%"}, {"frequency_cm-1": 165, "symmetry": "Eg", "relative_intensity": null, "raman_active": true, "kinetic_energy": "Se 68%, Cu 23%"}, {"frequency_cm-1": 165, "symmetry": "A1g", "relative_intensity": null, "raman_active": true, "kinetic_energy": "Se 78%, Sr 22%"}, {"frequency_cm-1": 167, "symmetry": "Eu (⊥ c)", "relative_intensity": 14, "raman_active": false, "kinetic_energy": "Zn 50%, Sr 41%"}, {"frequency_cm-1": 183, "symmetry": "B2u", "relative_intensity": null, "raman_active": false, "kinetic_energy": "O 100%"}, {"frequency_cm-1": 204, "symmetry": "A1g", "relative_intensity": null, "raman_active": true, "kinetic_energy": "Sr 78%, Se 22%"}, {"frequency_cm-1": 285, "symmetry": "Eu (⊥ c)", "relative_intensity": 100, "raman_active": false, "kinetic_energy": "O 85%"}, {"frequency_cm-1": 334, "symmetry": "A2u (∥ c)", "relative_intensity": 69, "raman_active": false, "kinetic_energy": "O 89%"}, {"frequency_cm-1": 502, "symmetry": "Eu (⊥ c)", "relative_intensity": 30, "raman_active": false, "kinetic_energy": "O 95%", "motion": "stretches Zn–O"}]}, "structure": {"cell": {"a": 4.051, "c": 18.444}, "sites": [["Sr", "4e", 0, 0, 0.4121], ["Cu", "4d", 0, 0.5, 0.25], ["Zn", "2a", 0, 0, 0], ["O", "4c", 0, 0.5, 0], ["Se", "4e", 0, 0, 0.1699]], "relaxed_in": "r²SCAN", "starting_structure": "a calculated one from the Alexandria database"}, "ground_state": {"method": "r²SCAN", "program": "dft", "energy_above_hull_meV_per_atom": 20, "magnetic_order": "none"}, "notes_on_the_results": {"notes": ["The Born charges, as means over directions and each element's atoms, are 2.73 for Sr, 0.88 for Cu, 2.46 for Zn, −2.71 for O and −2.14 for Se. A line's dipole needn't follow from the mean Born charges, since their principal values run from 0.51 to 1.07 for Cu."]}, "run_times": {"this_property": ["r²SCAN DFPT Γ-point phonons, permittivity and Born charges with their ground state (9 atoms, 144 k-points, 576-point k-mesh for the density and further k-points of its own for the field's response): 51 s on 16 vCPUs (AMD EPYC)."]}}